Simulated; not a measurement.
{"formula": "K2CeHo2S6", "space_group": "C2/m", "property": "refractive index and optical absorption", "method": {"name": "r²SCAN+rVV10 by independent particles, moved to HSE06's gap, without excitons, local fields, phonons or spin–orbit coupling", "program": "our DFT code", "known_error": "We have no test with 4f electrons held in the core, and in our tests on 54 other crystals with direct gaps over 1.2 eV, it missed the refractive index measured below the gap by 3% on average."}, "notes": ["The 4f electrons of Ho are held in the core, so every transition from or to them is missing, and the real crystal can absorb light below these onsets. r²SCAN+rVV10 misplaces the f levels of Ce, so the transitions from or to them are unreliable.", "The onsets share the error of HSE06's gap. In our three tests on gaps that end in an empty f level, HSE06 without spin–orbit coupling lay 0 to 1.1 eV above the measured optical gap.", "The remaining notes are on the crystal's structure and ground state.", "Ho is calculated as trivalent, with its 4f electrons held in the core, so their moment and levels are left out. Its PAW file is pslibrary's, regenerated with an added f projector that was set by agreement with VASP.", "r²SCAN leaves the 4f electron of trivalent Ce at the Fermi level, which can make an insulator a metal. A partly filled 4f shell has several states in r²SCAN, and a calculation can end in one that is up to 0.1 eV per atom above the lowest.", "The gap in r²SCAN+rVV10 is typically 20 to 30% too narrow, by our tests."], "caution": "The crystal's structure or ground state is in some doubt; see the notes after the results.", "structure": {"cell": {"a": 6.909, "b": 11.981, "c": 7.722, "beta": 107.43}, "sites": [["K", "4g", 0, 0.1677, 0], ["Ce", "2c", 0, 0, 0.5], ["Ho", "4h", 0, 0.3338, 0.5], ["S", "4i", 0.2654, 0, 0.3014], ["S", "8j", 0.2321, 0.1676, 0.6984]], "relaxed_in": "r²SCAN+rVV10", "starting_structure": "a calculated one from the Alexandria database"}, "values": {"refractive_index_at_long_wavelengths": 2.19, "electronic_permittivity": 4.79, "refractive_index_at_589_nm": 2.35, "refractive_index_at_589_nm_by_polarisation": {"perpendicular to the ab plane": 2.14, "along a": 2.44, "along b": 2.45}, "birefringence_at_long_wavelengths": 0.214, "birefringence_at_589_nm": 0.315, "abbe_number": null, "onset_of_direct_absorption_at_1_per_μm_eV": 2.71, "onset_above_band_gap_eV": 0.17, "onset_of_direct_absorption_at_10_per_μm_eV": 2.86, "direct_absorption_at_589_nm_per_μm": 0, "efficiency_of_an_ideal_solar_cell_0.5_μm_thick_by_direct_absorption_percent": 8.7}, "ground_state": {"method": "r²SCAN+rVV10", "program": "our DFT code", "energy_above_hull_meV_per_atom": 40, "magnetic_order_without_the_4f_moments_of_Ho": "none"}, "notes_on_the_results": {"notes": ["Every transition is moved up by 1.10 eV, which makes the least direct gap 2.57 eV, as in HSE06. The band gap in HSE06 is 2.54 eV, and without phonons nothing is absorbed between the two.", "The transition across r²SCAN+rVV10's least direct gap, at Γ, is forbidden or nearly so: its Kane energy 2|p|²/m is under 0.01 eV. The first transition at that point whose mean Kane energy is 1 eV or more lies 2.74 eV higher.", "Some polarisation reaches 1 per μm at 2.68 eV, and at 2.84 eV all of them do, a spread of 0.16 eV. The first polarisation lies at 6° from a and the last perpendicular to the ab plane, 86° apart.", "Up to 10 eV, the mean ε₂, smoothed by 0.1 eV, has peaks of 3.0 at 3.4 eV, 5.3 at 5.3 eV and 7.6 at 8.3 eV.", "The mean index rises by 0.2025 from 656 to 486 nm, for an Abbe number of 6.7, which doesn't count, since the crystal absorbs at or near those wavelengths.", "Sunlight (AM1.5G) offers 5.7 mA/cm² above the band gap of 2.54 eV, of which a film 500 nm thick on a mirror, with no reflection at its front, absorbs 4.2. With only the radiative loss of a perfect absorber with that gap, a film's efficiency would be 8.7%.", "The remaining notes are on the crystal's structure and ground state.", "Its Ce comes out tetravalent, with no moment, which is doubtful in a compound without N, O, F or Cl: in our tests Ce was trivalent in all 30 such compounds that had a gap and a measured structure, though most of their formulas ask for that. So the real crystal, if it exists, may have moments on Ce, and then a narrower gap or none, whatever the method's usual error."]}, "run_times": {"this_property": ["Our DFT code, HSE06 single point with band energies (11 atoms, 48 k-points, bands at 4 k-points): 2.5 min on 16 vCPUs (Intel Xeon).", "Our DFT code, r²SCAN+rVV10 single point with independent-particle optics (11 atoms, 4×4×4 k-mesh, 121 bands, k·p interpolation between the k-points): 1.8 min on 4 vCPUs (Intel Xeon).", "Our DFT code, r²SCAN+rVV10 single point with independent-particle optics (11 atoms, 4×4×4 k-mesh, 1 k-point for the optics, 40 empty bands): 57 s on 4 vCPUs (Intel Xeon).", "Together these used 51 vCPU-minutes."]}}